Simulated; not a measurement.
{"formula": "Zr6IrCu5", "space_group": "Cmmm", "property": "orbital make-up of the electronic states", "method": {"name": "r²SCAN, with Löwdin's projections of the states", "program": "our DFT code", "known_error": "In our tests on 61 crystals, our DFT code and VASP agreed within 0.05 eV on a centre and 1 point on a share nine times in ten, but another choice of orbitals often changes a share by 10 to 60% of itself, and typically moves a centre by 0.1 eV, or by 0.3 for an early metal's d and 0.7 for a metal's p."}, "notes": ["Our DFT code projects the states on free atoms' orbitals, made orthogonal by Löwdin's method, and our own script averages over energy, so counts and shares are approximate.", "A shell's centre is the mean energy of the middle 80% of its filled states, over all its element's atoms, and its marks are the means around their 10% and 90% points. Its count includes its share of the bonds, so a formally empty shell has one too.", "Energies are from the Fermi level, and states are counted down to −12 eV, or −17 for Zr 4d. A shell may have gaps between its marks, so its centre is a mean and needn't be a level. Weight in a distant band can pull a mark far out, and the centre too.", "Densities of states are of both spins, and are converged to about 5%, except beside narrow peaks and in dips. Those at the Fermi level are averaged over about 0.1 eV, so beside a steep edge they take in its tail.", "The rest of the states lies in shells that aren't named, such as most elements' outer s, or in no orbital, as between the atoms. Most metals' empty p shells aren't projected on, so their neighbours' counts and shares take in part of that weight.", "These states are calculated without spin–orbit coupling, which would split Ir 5d."], "caution": "The crystal's structure or ground state is in some doubt; see the notes after the results.", "values": {"filled_shells": {"Zr 4d": {"electrons_per_atom": 3.2, "centre_eV": -2.19, "lower_mark_eV": -4.6, "upper_mark_eV": -0.2}, "Ir 5d": {"electrons_per_atom": 7.9, "centre_eV": -3.51, "lower_mark_eV": -4.6, "upper_mark_eV": -2.1}, "Cu 3d": {"electrons_per_atom": 9.6, "centre_eV": -3.33, "lower_mark_eV": -4.0, "upper_mark_eV": -2.4}}, "states_at_the_fermi_level_per_eV_per_atom": 0.85, "mean_states_per_eV_per_atom_in_ranges_from_the_fermi_level": {"−1.5 to 0 eV": 0.75, "−0.3 to 0 eV": 0.94, "0 to 0.3 eV": 0.79, "0 to 1.5 eV": 0.85}, "shares_at_the_fermi_level_percent": {"Zr 4d": 73, "Cu 3d": 10, "Ir 5d": 2, "the rest": 15}, "states_at_the_fermi_level_per_eV_per_atom_of_its_element": {"Zr 4d": 1.24, "Ir 5d": 0.22, "Cu 3d": 0.2}}, "structure": {"cell": {"a": 4.594, "b": 13.779, "c": 6.591}, "sites": [["Zr", "4k", 0, 0, 0.249], ["Zr", "8n", 0, 0.334, 0.2511], ["Ir", "2b", 0.5, 0, 0], ["Cu", "2c", 0.5, 0, 0.5], ["Cu", "4i", 0, 0.1727, 0], ["Cu", "4j", 0, 0.1637, 0.5]], "relaxed_in": "r²SCAN", "starting_structure": "a calculated one from the Alexandria database"}, "ground_state": {"method": "r²SCAN", "program": "our DFT code", "energy_above_hull_meV_per_atom": 54, "magnetic_order": "ferrimagnetic", "kind_of_order_is_decided_in_this_method": false}, "notes_on_the_results": {"notes": ["Within 1.5 eV of the Fermi level the density of states, per eV and atom and averaged over about 0.1 eV, is highest (1.11) at +1.20 eV. Within 1.5 eV of the Fermi level it is lowest (0.54) at the lower end of that range.", "The remaining notes are on the crystal's structure and ground state.", "The magnetic order is undecided, since the lowest states are too close to rank with confidence. DFT often gives a metal weak moments that the real one lacks, so this one's may not be real."]}, "run_times": {"this_property": ["Our DFT code, r²SCAN single point with density of states (12 atoms, 384 k-points, 2,250-point k-mesh for the density of states, spin-polarised): 2.1 min on 16 vCPUs (AMD EPYC)."]}}